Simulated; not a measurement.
{"formula": "AuAsSe", "space_group": "Pca2_1", "property": "electronic permittivity and Born charges", "method": {"name": "HSE06 perturbation theory, with the ions held, on the structure from r²SCAN+rVV10", "program": "dft", "known_error": "In our tests of HSE06 on 19 crystals without moments, the electronic permittivity was typically 2% from the measured one, and at worst 35% too low."}, "notes": ["The structure's stability wasn't tested in HSE06.", "The values leave out spin–orbit coupling.", "The remaining notes are on the crystal's structure and ground state.", "The crystal lies 16 meV per atom above another structure of this formula, one from our own calculations in space group Pbca."], "caution": "Some of these results are doubtful; see the notes after them.", "values": {"electronic_permittivity": null, "refractive_index": null, "principal_refractive_indices": null, "birefringence": null, "reflectance_below_the_gap": null, "electronic_polarisability_Å3_per_formula_unit": null, "electronic_permittivity_tensor": null, "born_charges_e": null}, "structure": {"cell": {"a": 8.079, "b": 5.978, "c": 5.791}, "sites": [["Au", "4a", 0.0025, 0.2413, 0], ["As", "4a", 0.1003, 0.1348, 0.3932], ["Se", "4a", 0.0964, 0.6386, 0.1003]], "relaxed_in": "r²SCAN+rVV10", "starting_structure": "a calculated one from the Open Quantum Materials Database"}, "ground_state": {"method": "r²SCAN+rVV10", "program": "dft", "energy_above_hull_meV_per_atom": 16, "magnetic_order": "none"}, "notes_on_the_results": {"notes": ["Those differ slightly, which adds to the error of any difference between the runs, and can by itself fail a check.", "The numbers that follow are only as calculated, and are too unsure to count as results. The response to a field didn't converge with the k-points of our usual mesh, and no finer one was run.", "Electronic permittivity ε∞, with the ions held: 8.46 along a, 16.53 along b and 17.24 along c, with a mean of 14.07. Well below the gap and above the vibrations, the mean gives a refractive index of 3.752, and the birefringence is 1.243. Light that passes straight through the layers has indices of 4.065 and 4.152, which differ by 0.087.", "Born charges in e, as means over directions: Au +0.10 (principal values −0.18, −0.09 and +0.56), As +1.36 (principal values +0.13, +1.05 and +2.90), Se −1.45 (principal values −2.50, −1.34 and −0.52).", "Where the gap without exact exchange is narrow or closed, as it is here, HSE06's electronic permittivity can be far off.", "The remaining notes are on the crystal's structure and ground state.", "In r²SCAN+rVV10, a gap as narrow as this crystal's is often half the real one, or less."]}, "run_times": {"this_property": ["HSE06 single point (12 atoms, 36 k-points): 62 s on 16 vCPUs (Intel Xeon).", "HSE06 DFPT permittivity and Born charges with their ground state (12 atoms, 36 k-points): 17 min on 32 vCPUs (Intel Xeon).", "r²SCAN DFPT permittivity and Born charges with their ground state (12 atoms, 36 k-points): 3.4 min on 16 vCPUs (Intel Xeon).", "r²SCAN DFPT permittivity and Born charges with their ground state (12 atoms, 150 k-points, further k-points of its own for the field's response): 87 s on 16 vCPUs (AMD EPYC).", "Together these used 11 vCPU-hours."]}}